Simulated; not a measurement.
{"step": "Co(tmeda)Cl2* → Co(tmeda)Cl* + Cl*", "covered_by": "N(CH3)2*, 4 in the cell, or 2.7 a nm²", "abbreviations": {"tmeda": "tetramethylethylenediamine, C6H16N2"}, "face": "CoSi₂(111)", "about": "Part of a network of reactions for the thermal atomic layer deposition of CoSi2 on itself. In rev-vdW-DF2 it had the lowest surface energy of 18 endings of 9 low-index faces that aren't polar, each in its smallest cell, at chemical potentials midway between those of the film's equilibria with its two neighbouring solids. In rev-vdW-DF2's tests of this slab with Cl, CO and an adatom, a finer k-mesh than the energies' moved an energy of adsorption by up to 0.02 eV (1.6%), a wider cell (where the site was the same) by 0.01 eV (1.2%), and more held layers by 0.09 eV (7.5%), where the percentages are of those energies' mean size.", "method": "Plane-wave PAW DFT in our DFT code. rev-vdW-DF2 made the structures and vibrations, from starts that learned potentials proposed, and r²SCAN+rVV10, optB88-vdW and RPBE are single points on those structures. optB88-vdW is close kin to rev-vdW-DF2, so their agreement shows little. RPBE has no dispersion, so it binds large fragments too weakly, to the slab and to each other. A star marks what is adsorbed. Energies are electronic, with no zero-point energy unless they say so. PET-MAD ran with D3 dispersion. The slab is Co48Si96, with its lowest 72 atoms held, in a cell of 1.49 nm² by 30 Å, with a dipole correction. Its k-mesh is 2×2 shifted for structures and 3×3 shifted for energies, which are extrapolated from a Gaussian smearing of 0.2 eV. Each energy had a search for lower electronic states. rev-vdW-DF2's also tested for a magnet, and the other methods have spin only where it found one. In a bond or a structure the slab's atoms are marked (s) and the layer's (l), and z is from the slab's highest atom under the layer alone. Atoms count as bonded within 1.22 times the sum of their covalent radii plus 0.1 Å, and hollows of different stacking aren't told apart. Wavenumbers are with the slab held still, so by the reduced mass the stretch of a bond to one of its atoms is too low, by up to about half where that atom is much the lighter. The layer is held still too, so the stretch of a heavy atom's bond to one of its light atoms can be several times too low. The layer's copies are spectators, and whatever the equation names is added to them. Every structure has that same count, which stay whole on the slab but are arranged anew, and its energy is taken against the layer alone, as its own search arranged it, which needn't be the lowest way. What is added can squeeze the spectators into the rest of a small cell, which can cost more than on a wide face at this coverage. Only a metal atom that is added, bare or in a complex, may bond to spectators, and not if one of its ligands is their like. Any other bond to one counts as another species, and so as another step. Whether such a layer would form, or last at a process's temperature, isn't tested here. Each reactant and product is at its lowest found, in a cell of its own with the whole layer. But Co(tmeda)Cl2* was sought by landing the free molecule, so a lower form may lie behind a barrier. A path may pass through such a form, and the values still count from the given one.", "the_layer_alone_in_rev-vdW-DF2": {"copies_by_their_bonds": {"N to 1 Co and 1 Si": 4}}, "search": "The learned potential PET-MAD began 18 scans and 40 guesses with the bonds half made, tried tops in 112 further arrangements of the spectators, and refined the lowest. A further search put DFT's top on the clean face among the spectators. DFT tried only the lowest few paths, and a lower one may exist. Moves between sites, of the spectators too, are taken to be faster than the step.", "known_errors": ["Against 15 barriers of small molecules on Ru, Rh, Ir and NiAl, derived from measurements (three are those of functionals that match molecular beams, one of them RPBE), the mean absolute error was 0.41 eV (46% of the mean size) in rev-vdW-DF2, 0.50 (55%) in r²SCAN+rVV10, 0.35 (39%) in optB88-vdW and 0.16 (18%) in RPBE. On average rev-vdW-DF2 put the 7 from the gas 0.56 eV (77%) too low, the 5 splittings on the surface 0.29 eV (31%) too low and the 3 recombinations 0.28 eV (22%) too high. In rev-vdW-DF2, 29 differences between them of over 0.2 eV (0.87 on average) were 58% off, and 86% had the right sign. So rev-vdW-DF2 missed our pass mark (0.2 eV and 25%, with differences under 50% off and 85% right in sign). RPBE met it. Trends between faces are barely tested. No measured case had a halogen, a precursor or a large ligand, or was on Mo or a silicide.", "In all 26 whole reactions that were checked against tabulated enthalpies (of metal halides, carbonyls and RuO₄), all four methods put the way from the gaseous precursor to the film too far uphill, by a mean 1.6 to 1.9 eV a molecule (47% to 57% of the mean size). Their spread doesn't show this error, and how it's shared among the steps is unknown.", "That check is of clean faces. Among spectators only two values were checked, water's binding among O on Ru and CO's barrier to burning among O on Rh (with 0.44 of a layer, against the measured 0.5), and the mean absolute error was 0.18 eV (20% of the mean size) in rev-vdW-DF2, 0.33 (37%) in r²SCAN+rVV10, 0.18 (21%) in optB88-vdW and 0.27 (30%) in RPBE. These are too few for a pass.", "A lower arrangement may exist. A fragment that is no step's reactant has seldom had such a start.", "Of 161 random states and tops on covered faces, a search twice as long from another seed found one lower by over 0.1 eV for 29 (18%), by 1.12 eV at most, and only a higher one for 25. It found one for 1 of the 2 that had none.", "In 14 random cases with no spin in the narrower cells, VASP's r²SCAN+rVV10 gave the saddles' heights over their two ends within 0.008 eV of this program's on average (1.0% of their mean size), and 0.04 eV at worst."], "outcome": "On the lowest proposed path DFT couldn't converge this step's saddle, so the barrier is only an estimate, which may be too high or too low. The top is no stationary point: DFT relaxed it with its reacting coordinates held where PET-MAD's path was highest, and with springs on any other bond within the adsorbate that was about to part. ", "top_above_the_reactants_eV": {"clean": {"rev-vdW-DF2": 0.09, "r²SCAN+rVV10": 0.07, "optB88-vdW": 0.1, "RPBE": 0.07}}, "top_above_the_free_molecule_eV": {"clean": {"rev-vdW-DF2": -2.26, "r²SCAN+rVV10": -2.23, "optB88-vdW": -2.25, "RPBE": -0.23}}, "entrance": "PET-MAD pressed the molecule through the layer onto the slab and lifted it off in several ways, and DFT relaxed only the highest point of the lowest one or two, with the height of its centre held and springs that keep its bonds from stretching far, which can raise it. A point whose layer then moved by over 0.8 Å is passed over, so the easiest way in may be lower. It lay 3.2 Å from the slab, and at -0.24 eV against the free molecule in rev-vdW-DF2. So no clear barrier over the gas was seen, but the potential may hide one further in. The layer moved by up to 0.3 Å in that relaxation, so a point further in may lie higher.", "in_rev-vdW-DF2": {"apart": {"Co(tmeda)Cl2*": "Co to 1 Co and 2 Si; Cl to 1 Si (×2)"}, "at_the_top": {"bonds_to_the_slab_Å": {"Co1–Si(s)": [2.43, 2.61], "Co1–Co(s)": [2.54], "Cl26–Si(s)": [2.2], "Cl27–Si(s)": [2.27]}, "own_bonds_Å": {"Co1–N6": 2.19, "C2–N6": 1.48, "N6–C7": 1.48, "N6–C11": 1.48, "C11–C14": 1.52, "C14–N17": 1.48, "N17–C18": 1.48, "N17–C22": 1.48, "Co1–Cl27": 2.43}, "bader_charge_e": -0.8, "bader_charges_e": {"Co1": 0.52, "C2": 0.28, "N6": -0.94, "C7": 0.29, "C11": 0.31, "C14": 0.32, "N17": -0.93, "C18": 0.27, "C22": 0.29, "Cl26": -0.73, "Cl27": -0.69}, "work_function_eV": {"the_layer_alone": 3.52, "with_it": 3.1}, "moment_of_the_cell_μB": 1.81, "to_the_nearest_spectators_Å": ["H8–H(l) 2.13", "Cl27–H(l) 2.55", "Cl27–H(l) 2.70"]}}, "notes": ["Co(tmeda)Cl2* is bound differently on the clean face (Co to 1 Co and 2 Si; N to 1 Si; Cl to 1 Si (×2)), so the two faces' values are of unlike states.", "The two faces' tops are bound in unlike ways, so their difference includes a change of path.", "In RPBE the reactant lies above the free molecule at this structure, so barriers and rates from that state mean little there."], "doubts": ["Some of these results are doubtful; see the notes after them."], "notes_on_the_results": {"doubts": ["Co(tmeda)Cl2* is 0.52 eV higher in rev-vdW-DF2 in the lowest pose found with no bond past the usual limit.", "Co(tmeda)Cl2* has no bond to the surface, but a Bader charge of -0.78 e in rev-vdW-DF2. The energy of such a transfer of charge depends on the cell's area, and these functionals tend to overstate it.", "In rev-vdW-DF2 2 of 6 starts of Co(tmeda)Cl2* on the clean face didn't stay as they were. The lowest of those became Co(tmeda)Cl* + Cl*, 0.12 eV above the given state, which may be short-lived."]}, "run_times": ["a search for a fragment's layers with the learned potential PET-MAD (234 atoms): 5,157 s on 16 vCPUs (AMD EPYC).", "anneals by molecular dynamics, and relaxations with a learned potential, and not DFT (180 atoms): 103 s on one shared H100.", "relaxations with a learned potential, and not DFT (180 atoms): 1 s on one shared H100.", "rev-vdW-DF2 relaxation of a slab in our DFT code, 4 runs (180 atoms): 101 to 228 s each on 16 vCPUs (AMD EPYC, Intel Xeon).", "rev-vdW-DF2 single point on a slab in our DFT code, with a search for lower electronic states, 3 runs (180 atoms): 62 to 1,088 s each on 16 vCPUs (AMD EPYC, Intel Xeon).", "a search for a fragment's poses with the learned potential PET-MAD (171 atoms): 2,163 s on 16 vCPUs (Intel Xeon).", "a search for a step's saddles with the learned potential PET-MAD, 3 runs (171 to 207 atoms): 1,279 to 4,212 s each on 16 vCPUs (AMD EPYC).", "a search for a fragment's poses among spectators with the learned potential PET-MAD (207 atoms): 2,909 s on 16 vCPUs (AMD EPYC).", "rev-vdW-DF2 search for a saddle and its ends in our DFT code, with the learned potential PET-MAD choosing the steps (207 atoms): 9,196 s on 16 vCPUs (Intel Xeon).", "r²SCAN+rVV10 single point on a slab in our DFT code, with a search for lower electronic states (180 atoms): 347 s on 16 vCPUs (AMD EPYC).", "optB88-vdW single point on a slab in our DFT code, with a search for lower electronic states (180 atoms): 307 s on 16 vCPUs (Intel Xeon).", "RPBE single point on a slab in our DFT code, with a search for lower electronic states (180 atoms): 82 s on 16 vCPUs (AMD EPYC).", "rev-vdW-DF2 single point on a slab in our DFT code, with a search for lower electronic states (207 atoms): 309 s on 32 vCPUs (AMD EPYC).", "r²SCAN+rVV10 single point on a slab in our DFT code, with a search for lower electronic states (207 atoms): 591 s on 32 vCPUs (AMD EPYC).", "optB88-vdW single point on a slab in our DFT code, with a search for lower electronic states (207 atoms): 321 s on 32 vCPUs (AMD EPYC).", "RPBE single point on a slab in our DFT code, with a search for lower electronic states (207 atoms): 529 s on 32 vCPUs (Intel Xeon).", "rev-vdW-DF2 force constants of an adsorbate by finite differences in our DFT code, 5 runs (207 atoms): 1,704 to 6,355 s each on 16 vCPUs (AMD EPYC, Intel Xeon)."]}